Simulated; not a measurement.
{"formula": "Lu6IrO12", "space_group": "R-3", "property": "Mössbauer parameters", "of": {"nucleus": "193Ir"}, "method": {"name": "r²SCAN", "program": "dft", "known_error": "These runs use the DFT code's usual PAW data, as the ground state did."}, "notes": ["The hyperfine field rests on the calculated magnetic order, leaves out its orbital and dipolar parts, which can be as large, and isn't given as a value. It has hardly been tested at this nucleus, and may be several times off.", "Spin–orbit coupling is left out, which can move the gradients at and beside Lu and Ir. In our tests it moved some heavy elements' by next to nothing, and Bi's in Bi₂Se₃ by over half.", "The gradients are those of the magnetic state, whose order, uneven filling of the orbitals or slight distortion can give a site a gradient or an asymmetry that the structure's symmetry forbids.", "The gradient at Ir depends on how its open d shell is filled, which spin–orbit coupling, left out here, can change. In our tests on four salts of Fe with nearly degenerate d orbitals, the splittings were mostly 1.6 to 3 times too large.", "The remaining notes are on the crystal's structure and ground state.", "With spin–orbit coupling a gap in r²SCAN is usually too narrow, so it needn't be nearer the real one than the gap without.", "The magnetic orders were compared without spin–orbit coupling, which is strong on Ir, and can change which is lowest.", "r²SCAN can choose the wrong magnetic order, or give one to a crystal that really has none."], "caution": "The crystal's structure or ground state is in some doubt; see the notes after the results.", "values": {"sites": {"Ir": {"isomer_shift_mm_per_s": 0.78, "quadrupole_splitting_mm_per_s": 1.28, "Vzz_1e21_V_per_m2": 8.3, "asymmetry": 0.01, "Vzz_axis": "along c", "contact_hyperfine_field_T": null}}}, "structure": {"cell": {"a": 9.591, "c": 9.106}, "sites": [["Lu", "18f", 0.0408, 0.2541, 0.6432], ["Ir", "3a", 0, 0, 0], ["O", "18f", 0.0311, 0.2216, 0.3989], ["O", "18f", 0.0381, 0.1879, 0.8872]], "relaxed_in": "r²SCAN", "starting_structure": "a guess, made by putting other elements into another crystal's structure, and relaxing or resizing it with learned potentials"}, "ground_state": {"method": "r²SCAN", "program": "dft", "energy_above_hull_meV_per_atom": 0, "magnetic_order": "antiferromagnetic"}, "notes_on_the_results": {"notes": ["The parameters are for atoms at rest. Velocities are for the γ ray of 73 keV. The splitting has the sign of eQVzz, for the ground level's tabulated quadrupole moment Q of +751 mb (Stone, IAEA, INDC(NDS)-0833, 2021).", "At Ir the calculation gives a contact hyperfine field of size 85.0 T.", "By Löwdin's projections in the DFT code, Ir's d orbitals hold 6.51 electrons, and dxy + dx²−y² − (dxz + dyz)/2 − dz² is −0.08, with z along the axis of Vzz. These counts move charge from anions to cations, so they compare only between sites with like neighbours, and to about 0.03 electron. A positive imbalance makes Vzz more positive, but uneven p orbitals, which aren't counted, often outweigh it.", "The isomer shift is against Ir metal, from the density at the nucleus by a straight line that is fitted to the measured shifts of 7 sites. So few sites make the known error itself unsure, and five of them are complex ions, which we calculated in salts of our own choice.", "The remaining notes are on the crystal's structure and ground state.", "The ground state's band edges weren't searched for again with spin–orbit coupling, so its gap with that may be too wide.", "Without a U, the gap in r²SCAN of a compound with moments on an open d shell can be several times too narrow."]}, "run_times": {"this_property": ["r²SCAN single point with electric field gradients (38 atoms, 80 k-points, spin-polarised): 4.2 min on 16 vCPUs (Intel Xeon).", "r²SCAN single point (38 atoms, 80 k-points, spin-polarised): 2.1 min on 16 vCPUs (AMD EPYC).", "Together these used 1.7 vCPU-hours."]}}